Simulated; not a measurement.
{"formula": "Mo2N", "space_group": "I4_1/amd", "property": "relaxed structure and ground state", "method": {"name": "PBE+U (U = 4.38 eV on Mo)", "program": "dft", "in_general": "The crystal is relaxed with density functional theory in a plane-wave PAW code, using PBE+U, with spin. That is PBE, a GGA functional, with Dudarev's U of 2.4 eV on V, 2.8 eV on Cr, 3.9 eV on Mn, 3.5 eV on Fe, 3.32 eV on Co, 6.2 eV on Ni, 4.38 eV on Mo and 6.2 eV on W. DFT starts from a learned potential's guess (PET-MAD or PET-OMat) where that lies near the starting structure, and from the starting structure too where the guess goes far. A few collinear magnetic orders are tried wherever a moment survives, and the relaxation keeps the starting symmetry unless such an order, or an order of the orbitals, lowers it. All this is at 0 K, for perfectly ordered crystals, without zero-point energy, spin–orbit coupling or long-range dispersion forces. Each U acts on the metal's d orbitals, made orthogonal to its neighbours' orbitals. The values are those that Wang et al. use (2021, Sci. Rep. 11, 15496), but we refitted V's, Cr's and Fe's to measured enthalpies, since theirs act on other orbitals and are too strong on these. With a U the d electrons can settle in several states. So where a magnetic ion's electrons have a choice of orbitals, or a magnet has little or no gap, the DFT code searches for the lowest state within the cell. Where its orbitals have less symmetry than the crystal, the atoms are free to follow.", "caveats": ["The U was chosen for oxides and halides, and favours moments. In our tests of r²SCAN+U the alloy FeAl, which has no magnetic order, got 2.7 μB on Fe."]}, "notes": ["The U was chosen for oxides and halides, and favours moments. In our tests of r²SCAN+U the alloy FeAl, which has no magnetic order, got 2.7 μB on Fe."], "structure": {"origin_choice": 2, "cell": {"a": 4.654, "c": 7.951}, "sites": [["Mo", "8e", 0, 0.25, 0.1467], ["N", "4a", 0, 0.75, 0.125]], "relaxed_in": "PBE+U (U = 4.38 eV on Mo)", "starting_structure": "a measured one from the Crystallography Open Database", "before_relaxation": {"space_group": "I4_1/amd", "origin_choice": 2, "cell": {"a": 4.2, "c": 8}, "sites": [["Mo", "8e", 0, 0.25, 0.133], ["N", "4a", 0, 0.75, 0.125]]}}, "values": {"volume_Å3_per_atom": 14.35, "density_g_per_cm3": 7.94, "band_gap_eV": 0.0, "magnetic_order": "antiferromagnetic", "net_spin_moment_μB_per_formula_unit": 0.0, "largest_atomic_spin_moment_μB": 1.85}, "measured": ["Measured at an unlisted temperature: a = 4.200 Å and c = 8.000 Å (Monatshefte für Chemie 101, 127, 1970; COD 1541975). The relaxed volume is 22.0% larger. In the measured cell, the relaxed fractional coordinates put every atom within 0.11 Å of its measured place."], "notes_on_the_results": {"notes": ["Relaxed Mo₂N: space group I4_1/amd, 6 atoms in the primitive cell, 14.35 Å³ per atom, 7.94 g/cm³", "Neighbours: Mo has 3 N (1 at 2.16 and 2 at 2.33 Å) and 12 Mo at 2.85 to 3.31 Å. N has 6 Mo (2 at 2.16 and 4 at 2.33 Å) [NMo₆ octahedron, angles 86 to 94°].", "Formation energy: not given, since in PBE+U it is measured from an energy of Mo fitted to oxides and halides, which may not hold here. In our tests in r²SCAN+U such fitted energies put FeS₂, MoS₂, VN, WC and NiAl 0.3 to 0.6 eV per atom above their measured enthalpies.", "Energy above competing phases: not given, for the same reason.", "Magnetism: antiferromagnetic, with no net moment. Spins are opposed in all of the Mo–Mo pairs at 2.85 Å and in all at 3.06 Å. The spins form alternating (001) layers, 2.0 Å apart. The pairs that N bridges at over 140° are Mo–N–Mo at 4.32 Å (180°) and 4.65 Å (172°), all parallel. The moments within atomic spheres, whose radii are about 0.4 of each atom's shortest bond and so grow with it, are Mo ±1.85, N ±0.08 μB.", "This is the lowest state found from 18 collinear starts. On the structure relaxed from parallel spins, rougher runs with fewer k-points give the states these energies in meV per Mo, by the share of pairs that are opposed: this order (all of Mo–Mo at 2.85 Å, all at 3.06 Å, none at 4.32 Å and none of bridged Mo–Mo at 4.65 Å), 0; all of Mo–Mo at 2.85 Å, half at 3.06 Å, half at 4.32 Å and none of bridged Mo–Mo at 4.65 Å, +169; all of Mo–Mo at 2.85 Å, none at 3.06 Å, all at 4.32 Å and none of bridged Mo–Mo at 4.65 Å, +267; half of Mo–Mo at 2.85 Å, half at 3.06 Å, all at 4.32 Å and all of bridged Mo–Mo at 4.65 Å, +344. Some spins of a parallel start turned over by themselves, so there is no relaxed parallel state to compare with. The list leaves out further states, from +294 up.", "Occupations of the d shells' natural orbitals, out of 1 for each spin, with U = 4.38 eV on Mo: Mo, majority 0.95, 0.92, 0.91, 0.82, 0.38 and minority 0.27, 0.25, 0.17, 0.13, 0.08.", "These electrons may settle in several states, and this is the lowest that a search found in this cell. A run that starts from free atoms' orbitals, with high parallel spins, ends instead in another metallic state with moments of 0.3 μB. That lies 125 meV per atom above the lowest state that a search of the orbitals finds, with both on a starting guess that a learned potential had relaxed and DFT hadn't.", "Band gap (PBE+U): none, or under 0.05 eV, as the valence and conduction bands touch or nearly do. The density of states at the Fermi level, averaged over about 0.1 eV, is under 0.02 per eV per atom."], "on_the_method": {"caveats": ["Formation energy: not given, since in PBE+U it is measured from an energy of Mo fitted to oxides and halides, which may not hold here. In our tests in r²SCAN+U such fitted energies put FeS₂, MoS₂, VN, WC and NiAl 0.3 to 0.6 eV per atom above their measured enthalpies."]}}, "run_times": {"this_calculation": ["PBE+U single point, 28 runs: from 3 s (6 atoms, 432 k-points, light settings) to 11 s (12 atoms, 216 k-points, spin-polarised, light settings) on 4 vCPUs (AMD EPYC), summing to 3.0 min.", "PBE+U search for the lowest filling of the orbitals, 3 runs (6 atoms, 32 k-points, spin-polarised, light settings): 2 to 40 s each on 4 vCPUs (AMD EPYC), summing to 47 s.", "PBE+U single point, 2 runs (6 atoms, 128 k-points, spin-polarised): 4 to 37 s each on 4 vCPUs (AMD EPYC).", "PBE+U relaxation, 5 runs (spin-polarised): from 9 s (12 atoms, 192 k-points, 6 steps) to 40 s (6 atoms, 600 k-points, 9 steps) on 16 vCPUs, summing to 1.9 min.", "PBE+U relaxation, 6 runs (6 atoms): from 5 s (600 k-points, 3 steps) to 19 s (432 k-points, spin-polarised, 8 steps) on 4 vCPUs (AMD EPYC), summing to 69 s.", "PBE+U relaxation, 2 runs (6 atoms, 432 k-points, spin-polarised): 63 s (7 steps) and 3.0 min (11 steps) on 4 vCPUs (AMD EPYC).", "PBE+U single point with band energies, 2 runs (6 atoms, 1,024 k-points, spin-polarised): 10 s (bands at 14 k-points) and 19 s (bands at 219 k-points) on 4 vCPUs (AMD EPYC).", "PBE+U single point with band energies (6 atoms, 1,024 k-points, bands at 726 k-points, spin-polarised): 19 s on 16 vCPUs (AMD EPYC).", "Together these used 76 vCPU-minutes."]}}